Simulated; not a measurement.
{"material": "amorphous Sn₀.₈Lu₀.₂O₁.₉ on 4H-SiC", "family": "amorphous insulators on GaN and silicon carbide", "design": {"channel": "4H-SiC", "host": "Sn", "guest": "Lu", "share": 0.2, "nitrogen": 0}, "what": "one cell of amorphous Sn₀.₈Lu₀.₂O₁.₉", "formula": "Lu8Sn32O76", "method": "Quenched from the melt with the learned potential PET-MAD, which also gave the vibrations, and relaxed with its cell in r²SCAN (our DFT code). The gap with vibrations is from one snapshot, so its difference from the gap at rest is noisy. A gap is at Γ. It passes over one filled level for every 20 anions, and up to as many empty ones that are spread over fewer than ten atoms. The optical permittivity is from r²SCAN in VASP.", "check_against_measurements": {"summary": "Barriers for holes were compared with 18 photoemission values from three groups, mostly of simple oxides on GaN. A change of insulator within one group's values was 0.63 eV off, against 1.03 eV for predicting no change, but among the metal oxides alone it was hardly better than predicting no change. Barriers for electrons failed the same check (1.6 eV off, no better than no change), and oxynitrides, the interface's own dipole and the other properties are unchecked.", "properties": {"barrier for holes": {"bar": "missed, with an error in a change of 0.63 eV, where 0.5 was allowed and predicting no change gives 1.03", "least_change_taken_as_resolved": "0.65 eV"}}, "failed": {"barrier for electrons": "an error in a change of 1.63 eV, against a bar of 0.50 and 1.60 for predicting no change"}}, "known_limit": "Against 12 measured cases on GaN and SiC, ten of this method's conduction edges were within about 0.8 eV, as often high as low. MgO's was about 3 eV too low, and that of an oxide of Al and Ti 1.5 eV too high. So a change in the barrier for electrons between insulators was no better than predicting none.", "caveats": ["By our own rule, a cell is partly crystallised if its cations' strongest Bragg peak is over half a perfect crystal's. Glassy ones have 0.15 to 0.4 of it, and some lie between.", "The hybrid's gaps of these glasses can miss those of real films by about 2 eV either way. Silica's is 9.9 eV against a measured 8.9 (Afanas'ev and Stesmans, 2000), and MgO's barriers on GaN are 2.3 eV for holes and 0.1 for electrons, against a measured 1.2 and 2.8 (Supardan and colleagues, 2019)."], "quench_ps": 14.1, "partly_crystallised": false, "density_g_cm3": 6.669, "optical_permittivity_zz": 3.884, "gap_ev": {"r2scan": 1.639, "hse06": 2.68, "dielectric_dependent_pbe0": 3.483, "dielectric_dependent_pbe0_with_vibrations": 3.277}, "cations": {"Lu": {"anions_around": 7.125, "median_bond_angstrom": 2.291}, "Sn": {"anions_around": 5.5, "median_bond_angstrom": 2.051}}, "largest_force_left_ev_angstrom": 0.03, "structure_from_learned_potential": {"lattice_angstrom": [[11.705, 0.0, 0.0], [0.0, 11.705, 0.0], [0.0, 0.0, 11.705]], "sites_fractional": [["O", 0.598, 0.6842, 0.3171], ["Lu", 0.3651, 0.0964, 0.6931], ["O", 0.6178, 0.6002, 0.5566], ["O", 0.7713, 0.5396, 0.7294], ["Sn", 0.3197, 0.6223, 0.6299], ["O", 0.0521, 0.4989, 0.3945], ["Sn", 0.03, 0.5764, 0.5469], ["O", 0.0305, 0.6683, 0.71], ["Sn", 0.6784, 0.3127, 0.4035], ["O", 0.9475, 0.7798, 0.2993], ["O", 0.2878, 0.0143, 0.8477], ["Sn", 0.8982, 0.9525, 0.2531], ["O", 0.2034, 0.5541, 0.53], ["Sn", 0.2222, 0.5192, 0.355], ["O", 0.6436, 0.9379, 0.1034], ["O", 0.5998, 0.4457, 0.3317], ["Sn", 0.0955, 0.8245, 0.6444], ["Sn", 0.5218, 0.575, 0.422], ["O", 0.2, 0.6603, 0.2627], ["Sn", 0.4282, 0.8843, 0.4826], ["O", 0.1261, 0.2046, 0.4118], ["O", 0.2176, 0.5318, 0.7603], ["O", 0.2713, 0.0842, 0.275], ["O", 0.0621, 0.9677, 0.3217], ["O", 0.1375, 0.0942, 0.0447], ["Sn", 0.117, 0.8015, 0.319], ["O", 0.7905, 0.7665, 0.9017], ["O", 0.8754, 0.6359, 0.5336], ["Sn", 0.3397, 0.9408, 0.2187], ["O", 0.1787, 0.5518, 0.9976], ["O", 0.8478, 0.3472, 0.434], ["Sn", 0.7816, 0.2128, 0.1362], ["O", 0.6808, 0.1638, 0.4963], ["O", 0.7485, 0.7301, 0.1778], ["O", 0.4879, 0.9196, 0.3213], ["O", 0.7385, 0.9053, 0.3195], ["O", 0.0022, 0.0663, 0.8541], ["Sn", 0.3469, 0.8432, 0.8402], ["Sn", 0.5874, 0.817, 0.2042], ["O", 0.5719, 0.5904, 0.8361], ["O", 0.7687, 0.0424, 0.6552], ["Sn", 0.6254, 0.7469, 0.8968], ["Sn", 0.8836, 0.4159, 0.7322], ["O", 0.5801, 0.4348, 0.0408], ["Lu", 0.0769, 0.9151, 0.9981], ["Lu", 0.2678, 0.7036, 0.0808], ["Sn", 0.8637, 0.7255, 0.05], ["O", 0.414, 0.7118, 0.5119], ["O", 0.8766, 0.0637, 0.3999], ["O", 0.4144, 0.7978, 0.153], ["O", 0.015, 0.7184, 0.9668], ["Lu", 0.6853, 0.5428, 0.1734], ["O", 0.9661, 0.1827, 0.6016], ["O", 0.0032, 0.5173, 0.1639], ["Sn", 0.6768, 0.2177, 0.6649], ["Lu", 0.1896, 0.0415, 0.4405], ["O", 0.8047, 0.5534, 0.3138], ["O", 0.6438, 0.1864, 0.0294], ["O", 0.2143, 0.392, 0.245], ["O", 0.6646, 0.016, 0.8589], ["Lu", 0.7971, 0.7209, 0.3848], ["Sn", 0.9306, 0.4352, 0.0373], ["O", 0.5861, 0.9317, 0.5376], ["Sn", 0.2981, 0.3802, 0.7683], ["Sn", 0.549, 0.3026, 0.9426], ["O", 0.3476, 0.0262, 0.5286], ["O", 0.1855, 0.8622, 0.1515], ["O", 0.8029, 0.383, 0.1594], ["O", 0.3792, 0.495, 0.4059], ["O", 0.1072, 0.99, 0.6106], ["O", 0.6413, 0.3636, 0.5728], ["O", 0.5434, 0.1174, 0.6872], ["O", 0.8882, 0.2711, 0.985], ["Sn", 0.0446, 0.2053, 0.9438], ["Sn", 0.9451, 0.0448, 0.6924], ["O", 0.0902, 0.7471, 0.493], ["O", 0.4556, 0.1642, 0.903], ["O", 0.2708, 0.8718, 0.3774], ["O", 0.0106, 0.4287, 0.6287], ["O", 0.4002, 0.0263, 0.0727], ["Sn", 0.299, 0.1333, 0.9765], ["O", 0.3087, 0.2576, 0.0942], ["Sn", 0.6042, 0.4957, 0.6905], ["Lu", 0.1548, 0.2163, 0.2243], ["O", 0.201, 0.8069, 0.9222], ["Sn", 0.4708, 0.5565, 0.9764], ["O", 0.9763, 0.2741, 0.2687], ["Sn", 0.9248, 0.4398, 0.2946], ["O", 0.9314, 0.8774, 0.096], ["O", 0.4347, 0.9053, 0.7018], ["O", 0.8013, 0.8438, 0.5313], ["O", 0.5964, 0.3423, 0.7845], ["Sn", 0.6061, 0.9544, 0.7123], ["O", 0.8152, 0.266, 0.7524], ["O", 0.6511, 0.7904, 0.7302], ["Sn", 0.0937, 0.6079, 0.8624], ["O", 0.891, 0.0878, 0.1467], ["O", 0.6833, 0.207, 0.2723], ["O", 0.9821, 0.4669, 0.87], ["O", 0.2013, 0.2521, 0.868], ["Sn", 0.2483, 0.416, 0.0757], ["O", 0.3191, 0.2636, 0.6587], ["O", 0.5822, 0.6713, 0.051], ["Lu", 0.8208, 0.7366, 0.6799], ["O", 0.5027, 0.8693, 0.9173], ["O", 0.0887, 0.3312, 0.0566], ["Sn", 0.5599, 0.027, 0.9903], ["O", 0.9493, 0.874, 0.7232], ["O", 0.3895, 0.4044, 0.9147], ["O", 0.3664, 0.539, 0.1137], ["Sn", 0.9581, 0.2116, 0.435], ["O", 0.2528, 0.7675, 0.6967], ["O", 0.371, 0.6808, 0.9133], ["Sn", 0.7355, 0.9936, 0.4737], ["O", 0.8127, 0.5619, 0.0291], ["O", 0.4222, 0.4951, 0.6776]]}, "structure_after_r2scan": {"lattice_angstrom": [[11.828, -0.135, -0.037], [-0.135, 11.549, -0.058], [-0.037, -0.058, 11.694]], "sites_fractional": [["O", 0.5981, 0.6817, 0.316], ["Lu", 0.3694, 0.0949, 0.7022], ["O", 0.6163, 0.6007, 0.5568], ["O", 0.7703, 0.543, 0.73], ["Sn", 0.3217, 0.6211, 0.6284], ["O", 0.0513, 0.5008, 0.3916], ["Sn", 0.0313, 0.5783, 0.5449], ["O", 0.0369, 0.6692, 0.7095], ["Sn", 0.6805, 0.3121, 0.4036], ["O", 0.9485, 0.7828, 0.3051], ["O", 0.2812, 0.0041, 0.853], ["Sn", 0.9006, 0.9535, 0.2555], ["O", 0.2034, 0.553, 0.5292], ["Sn", 0.2205, 0.5202, 0.3555], ["O", 0.6405, 0.942, 0.1063], ["O", 0.598, 0.4418, 0.333], ["Sn", 0.0983, 0.8262, 0.6444], ["Sn", 0.5213, 0.5727, 0.4217], ["O", 0.1999, 0.6626, 0.2639], ["Sn", 0.4285, 0.8856, 0.4826], ["O", 0.1276, 0.2092, 0.4136], ["O", 0.2186, 0.532, 0.7594], ["O", 0.2758, 0.0884, 0.2778], ["O", 0.0667, 0.9743, 0.3186], ["O", 0.1346, 0.0929, 0.0445], ["Sn", 0.1172, 0.805, 0.3182], ["O", 0.7883, 0.7718, 0.9047], ["O", 0.8785, 0.6367, 0.5336], ["Sn", 0.3444, 0.9441, 0.2214], ["O", 0.1779, 0.5512, 0.9993], ["O", 0.8483, 0.3464, 0.4335], ["Sn", 0.7781, 0.2088, 0.1338], ["O", 0.6828, 0.1624, 0.4956], ["O", 0.7496, 0.7296, 0.1787], ["O", 0.4901, 0.9228, 0.324], ["O", 0.7382, 0.9049, 0.3183], ["O", 0.0012, 0.0649, 0.8518], ["Sn", 0.3458, 0.8372, 0.8388], ["Sn", 0.5891, 0.8173, 0.2062], ["O", 0.571, 0.5915, 0.8376], ["O", 0.7694, 0.0433, 0.6572], ["Sn", 0.6249, 0.7519, 0.8984], ["Sn", 0.885, 0.423, 0.7314], ["O", 0.5761, 0.4344, 0.042], ["Lu", 0.0785, 0.9072, 0.9969], ["Lu", 0.2705, 0.702, 0.0847], ["Sn", 0.8614, 0.7244, 0.0497], ["O", 0.4151, 0.7119, 0.5105], ["O", 0.8802, 0.0614, 0.4042], ["O", 0.4161, 0.7982, 0.1565], ["O", 0.0091, 0.7173, 0.9666], ["Lu", 0.6841, 0.5392, 0.1723], ["O", 0.9683, 0.1857, 0.6035], ["O", 0.9983, 0.5218, 0.1615], ["Sn", 0.6803, 0.219, 0.6643], ["Lu", 0.1952, 0.0479, 0.444], ["O", 0.8037, 0.5493, 0.3133], ["O", 0.6383, 0.1877, 0.0278], ["O", 0.2111, 0.3936, 0.243], ["O", 0.6619, 0.011, 0.863], ["Lu", 0.7971, 0.7188, 0.3844], ["Sn", 0.9289, 0.4362, 0.0331], ["O", 0.586, 0.9307, 0.5375], ["Sn", 0.2955, 0.3797, 0.7673], ["Sn", 0.545, 0.3024, 0.9397], ["O", 0.3513, 0.027, 0.5338], ["O", 0.189, 0.8626, 0.1475], ["O", 0.8027, 0.3801, 0.1567], ["O", 0.3771, 0.4949, 0.4011], ["O", 0.1099, 0.9931, 0.6109], ["O", 0.6432, 0.364, 0.5731], ["O", 0.5471, 0.1186, 0.6885], ["O", 0.8884, 0.2679, 0.9827], ["Sn", 0.0436, 0.2046, 0.9434], ["Sn", 0.9458, 0.0451, 0.69], ["O", 0.0937, 0.7493, 0.4916], ["O", 0.4493, 0.1612, 0.8989], ["O", 0.2716, 0.875, 0.3774], ["O", 0.0072, 0.429, 0.6241], ["O", 0.3992, 0.0291, 0.0744], ["Sn", 0.2955, 0.1308, 0.9781], ["O", 0.3074, 0.258, 0.0941], ["Sn", 0.6035, 0.4967, 0.6913], ["Lu", 0.1533, 0.2136, 0.2244], ["O", 0.1932, 0.7888, 0.9099], ["Sn", 0.4709, 0.5572, 0.9771], ["O", 0.9779, 0.2735, 0.2702], ["Sn", 0.9241, 0.4388, 0.2916], ["O", 0.9363, 0.876, 0.1001], ["O", 0.4375, 0.9053, 0.7069], ["O", 0.7968, 0.8434, 0.5315], ["O", 0.5992, 0.343, 0.7854], ["Sn", 0.608, 0.9543, 0.7113], ["O", 0.8167, 0.2703, 0.7516], ["O", 0.6503, 0.7896, 0.731], ["Sn", 0.1023, 0.6176, 0.8638], ["O", 0.8857, 0.0859, 0.1471], ["O", 0.6849, 0.2037, 0.2724], ["O", 0.9843, 0.472, 0.8686], ["O", 0.2004, 0.2502, 0.8685], ["Sn", 0.2463, 0.4152, 0.0749], ["O", 0.319, 0.2599, 0.6592], ["O", 0.5823, 0.6746, 0.0526], ["Lu", 0.8189, 0.7367, 0.6791], ["O", 0.497, 0.8663, 0.9229], ["O", 0.087, 0.3318, 0.0564], ["Sn", 0.5559, 0.0255, 0.9913], ["O", 0.9508, 0.8733, 0.718], ["O", 0.3902, 0.403, 0.912], ["O", 0.3666, 0.5387, 0.1134], ["Sn", 0.9611, 0.2147, 0.4371], ["O", 0.2567, 0.7703, 0.6898], ["O", 0.369, 0.6772, 0.9123], ["Sn", 0.7349, 0.9931, 0.4729], ["O", 0.8084, 0.5583, 0.0254], ["O", 0.4223, 0.4943, 0.6761]]}, "run_times": ["r²SCAN and HSE06 on the channel's crystal in our DFT code (8 atoms): 8 s on 16 vCPUs (Intel Xeon).", "melt, quench and vibrations of the glass with PET-MAD, 6 runs (116 atoms): 1,547 to 3,059 s each on 4 vCPUs (AMD EPYC).", "r²SCAN relaxation of the glass in our DFT code, 6 runs (116 atoms): 256 to 1,118 s each on 16 vCPUs (AMD EPYC, Intel Xeon).", "levels of the glass in our DFT code, once with HSE06 and twice with dielectric-dependent PBE0, 6 runs (116 atoms): 497 to 1,240 s each on 16 vCPUs (AMD EPYC, Intel Xeon).", "melt and quench of the insulator on the channel with PET-MAD, 10 runs (267 atoms): 672 to 1,689 s each on 16 vCPUs (AMD EPYC, Intel Xeon).", "r²SCAN relaxation of the stack in our DFT code, 10 runs (363 atoms): 259 to 654 s each on 16 vCPUs (AMD EPYC, Intel Xeon)."]}